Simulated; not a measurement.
{"formula": "AuPa(PO4)2", "space_group": "C2/m", "property": "electric field gradients and quadrupole couplings", "method": {"name": "r²SCAN", "program": "dft", "known_error": "These runs use's own PAW data, which differ from the ground state's."}, "notes": ["The gradients are for atoms at rest. Vzz is the tensor's principal value of largest size. A coupling is the size of eQVzz/h, for the isotope's tabulated quadrupole moment Q (Stone, IAEA, INDC(NDS)-0833, 2021). A site's number counts its element's sites in the structure's order.", "Spin–orbit coupling is left out, which can move the gradients at and beside Au and Pa. In our tests it moved some heavy elements' by next to nothing, and Bi's in Bi₂Se₃ by over half.", "The remaining notes are on the crystal's structure and ground state.", "Few compounds of Pa have been made, so a missing competing phase is likelier than usual.", "Where empty 5f levels set the gap, that in r²SCAN can be far narrower than a hybrid functional's, and we haven't tested it against measurement.", "With spin–orbit coupling a gap in r²SCAN is usually too narrow, so it needn't be nearer the real one than the gap without."], "values": {"sites": {"Au": {"Vzz_1e21_V_per_m2": -33.2, "asymmetry": 0.3, "Vzz_axis": "towards a neighbouring O", "isotope": "197Au", "quadrupole_coupling_size_MHz": 440, "highest_NQR_line_MHz": 223}, "Pa": {"Vzz_1e21_V_per_m2": 26.4, "asymmetry": 0.35}, "P": {"Vzz_1e21_V_per_m2": -3.49, "asymmetry": 0.36}, "O1": {"Vzz_1e21_V_per_m2": 8.88, "asymmetry": 0.01, "isotope": "17O", "quadrupole_coupling_size_MHz": 5.5, "highest_NQR_line_MHz": 1.65}, "O2": {"Vzz_1e21_V_per_m2": 10.6, "asymmetry": 0.54, "isotope": "17O", "quadrupole_coupling_size_MHz": 6.57, "highest_NQR_line_MHz": 1.88}, "O3": {"Vzz_1e21_V_per_m2": 8.88, "asymmetry": 0.06, "isotope": "17O", "quadrupole_coupling_size_MHz": 5.5, "highest_NQR_line_MHz": 1.65}}}, "structure": {"cell": {"a": 9.501, "b": 5.637, "c": 8.388, "beta": 105.58}, "sites": [["Au", "2a", 0, 0, 0], ["Pa", "2c", 0, 0, 0.5], ["P", "4i", 0.2925, 0, 0.2849], ["O", "4i", 0.1843, 0, 0.3948], ["O", "4i", 0.2168, 0, 0.1031], ["O", "8j", 0.1082, 0.2793, 0.666]], "relaxed_in": "r²SCAN", "starting_structure": "a calculated one from the Alexandria database"}, "ground_state": {"method": "r²SCAN", "program": "dft", "energy_above_hull_meV_per_atom": 17, "magnetic_order": "none"}, "notes_on_the_results": {"notes": ["By Löwdin's projections in the DFT code, Au's d orbitals hold 9.57 electrons, and dxy + dx²−y² − (dxz + dyz)/2 − dz² is +0.40, with z along the axis of Vzz. These counts move charge from anions to cations, so they compare only between sites with like neighbours, and to about 0.03 electron. A positive imbalance makes Vzz more positive, but uneven p orbitals, which aren't counted, often outweigh it.", "The gradient at Au is less sure than the known error says. Those of linear gold(I) were 11 to 38% too small, and those of square-planar gold(III) up to 1.9 mm/s off, most of all where the measured one is near zero."]}, "run_times": {"this_property": ["r²SCAN single point with electric field gradients (12 atoms, 192 k-points): 60 s on 4 vCPUs (Intel Xeon).", "r²SCAN single point (12 atoms, 192 k-points): 35 s on 4 vCPUs (Intel Xeon).", "Together these used 6.3 vCPU-minutes."]}}